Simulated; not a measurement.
{"formula": "Nb3MoS6", "space_group": "P6_322", "property": "relaxed structure and formation energy", "method": {"name": "r²SCAN", "program": "dft", "known_error": "On compounds other than oxides and halides in our tests, it missed measured formation enthalpies by 0.06 eV per atom and volumes by 1.6% on average. Its competing phases and elements may have used any of our builds. Put on one zero, their energies agreed within 0.13 meV per atom in nine of ten, but about one magnetic run in fifty ended in another state."}, "notes": ["A learned potential took the relaxation's first steps, and DFT finished it. No distortion of lower symmetry was looked for, except any that an order of spins or orbitals brings, so the crystal may be unstable against one.", "The hull is built from a list of measured and predicted phases of these elements, in the same method. Most of those were relaxed by a learned potential and then loosely by DFT, which in a few left the potential's cell as it was.", "In our tests the cohesive energies of 22 transition metals missed by 0.4 eV per atom on average, and a compound carries its elements' errors in proportion.", "A label such as Nb1 counts that element's sites, in the structure's order.", "The formation energy is relative to bcc Nb, bcc Mo and orthorhombic S₈.", "Our list of phases has no other structure of this formula, so none was compared.", "r²SCAN can give a metal moments that are too large, or that the real one lacks, and can choose the wrong order."], "caution": "Some of these results are doubtful; see the notes after them.", "structure": {"cell": {"a": 5.798, "c": 12.294}, "sites": [["Nb", "2a", 0, 0, 0], ["Nb", "4f", "1/3", "2/3", 0.5029], ["Mo", "2c", "1/3", "2/3", 0.25], ["S", "12i", 0.0036, 0.335, 0.1275]], "relaxed_in": "r²SCAN", "before_relaxation": {"source": "a guess, made by putting other elements into another crystal's structure, and relaxing or resizing it with learned potentials", "space_group": "P6_322", "cell": {"a": 5.792, "c": 12.256}, "sites": [["Nb", "2a", 0, 0, 0], ["Nb", "4f", "1/3", "2/3", 0.5025], ["Mo", "2c", "1/3", "2/3", 0.25], ["S", "12i", 0.0037, 0.3358, 0.1283]]}}, "values": {"formation_energy_eV_per_atom": -1.202, "energy_above_hull_meV_per_atom": 24, "cohesive_energy_eV_per_atom": 5.47, "band_gap_eV": 0.0, "states_at_fermi_level_per_eV_per_atom": 0.09, "unenhanced_sommerfeld_coefficient_mJ_per_K2_per_mol_of_atoms": 0.22, "density_g_per_cm3": 5.26, "volume_Å3_per_atom": 17.89, "magnetic_order": "antiferromagnetic", "kind_of_order_is_decided_in_this_method": true, "net_moment_μB_per_formula_unit": 0.0, "dimensions_of_bonding": 3, "is_polar": false, "nearest_neighbours_Å": {"Mo–S": 2.44, "Nb–S": 2.48}, "neighbours": {"Nb1": "6 S at 2.49 Å and 6 Nb at 3.35 Å [NbS₆ trigonal prism]", "Nb2": "6 S (3 at 2.48 and 3 at 2.50 Å), 1 Mo at 3.11 Å and 6 Nb at 3.35 Å [NbS₆ trigonal prism]", "Mo": "6 S at 2.44 Å and 2 Nb at 3.11 Å [MoS₆ octahedron, angles 86 to 94°]", "S": "1 Mo at 2.44 Å and 3 Nb (1 at 2.48, 1 at 2.49 and 1 at 2.50 Å)"}, "lowest_mixture_of_other_formulas": [{"formula": "Nb2S3", "space_group": "P6_322", "share_of_atoms": 0.75, "formation_energy_eV_per_atom": -1.341, "structure_is_from": "our own calculations"}, {"formula": "MoS2", "space_group": "P6_3/mmc", "share_of_atoms": 0.225, "formation_energy_eV_per_atom": -0.977, "structure_is_from": "the Materials Project"}, {"formula": "Mo", "share_of_atoms": 0.025}], "energy_above_that_mixture_meV_per_atom": 24}, "notes_on_the_results": {"notes": ["The states at the Fermi level are averaged over about 0.1 eV. Its bands overlap so little that this average may be what gives it most of them, so they and the Sommerfeld coefficient are only rough.", "Through its 6 S, Nb1 shares edges with 6 Nb, and corners with 6 Mo. Through its 6 S, Nb2 shares a face with 1 Mo, edges with 6 Nb, and corners with 3 Mo. Through its 6 S, Mo shares faces with 2 Nb, and corners with 12 Nb.", "The relaxed crystal is itself among the listed phases, one built by analogy with a form of CrNb₃S₆.", "It has no gap, as the valence and conduction bands overlap, by at least 0.06 eV.", "Its bands, in r²SCAN, touch or overlap only slightly, and that functional can close a real gap."]}, "run_times": {"relaxation_and_ground_state": ["The learned potential PET-MAD, first guess at the structure, which DFT may not use (20 atoms): 9 s on 4 vCPUs (Intel Xeon).", "r²SCAN single point, 6 runs (20 atoms): from 14 s (108 k-points, light settings) to 31 s (50 k-points, spin-polarised, light settings) on 4 vCPUs (AMD EPYC), summing to 2.2 min.", "r²SCAN single point, 12 runs (spin-polarised): from 11 s (20 atoms, 144 k-points, light settings) to 2.2 min (40 atoms, 120 k-points) on 16 vCPUs (AMD EPYC), summing to 8.1 min.", "r²SCAN relaxation, 4 runs (spin-polarised): from 18 s (20 atoms, 147 k-points, 5 steps) to 72 s (20 atoms, 147 k-points, 7 steps) on 16 vCPUs (AMD EPYC), summing to 3.0 min.", "r²SCAN single point with band energies, 3 runs (40 atoms, 120 k-points, spin-polarised): from 67 s (bands at 21 k-points) to 4.5 min (bands at 87 k-points) on 16 vCPUs, summing to 7.6 min.", "Together these used 5.1 vCPU-hours."]}}